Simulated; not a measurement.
{"step": "NH2* + NH* → NH3* + N*", "face": "ε-TaN(10-11)", "about": "Part of a network of reactions for the thermal atomic layer deposition of TaN on itself. The slab was cut from the crystal at rev-vdW-DF2's lattice (a = 5.210, c = 2.913 Å), and is 9.2 Å thick, with its lowest 58% of atoms held and N outermost. In rev-vdW-DF2 it had the lowest surface energy of 12 endings with the film's own formula, of 4 low-index faces that aren't polar, each in its smallest cell. In rev-vdW-DF2's tests of this slab with Cl, CO and an adatom, a finer k-mesh than the energies' moved an energy of adsorption by up to 0.02 eV (0.7%), a wider cell (where the site was the same) by 0.006 eV (0.3%), and more held layers by 0.03 eV (1.1%), where the percentages are of those energies' mean size. Vibrations are taken on a rigid slab, so by the reduced mass the stretch of a bond to one of its N, other than H's, can be a quarter or more too low. The film is taken to be this form of the crystal, though it may grow in another, or be amorphous.", "method": "Plane-wave PAW DFT in our DFT code. rev-vdW-DF2 made the structures and vibrations, from starts that learned potentials proposed, and r²SCAN+rVV10, optB88-vdW and RPBE are single points on those structures. optB88-vdW is close kin to rev-vdW-DF2, so their agreement shows little, and RPBE has no dispersion, so it binds large fragments too weakly. A star marks what is adsorbed. Each fragment is alone in its cell on a clean face, where a film that grows is crowded and rough. Energies are electronic, with no zero-point energy unless they say so. The slab is Ta48N48, with its lowest 56 atoms held, in a cell of 1.12 nm² by 25 Å, with a dipole correction. Its k-mesh is 2×2 shifted for structures and 3×3 shifted for energies, which are extrapolated from a Gaussian smearing of 0.2 eV. Each energy had a search for lower electronic states. rev-vdW-DF2's also tested for a magnet, and the other methods have spin only where it found one. Wavenumbers are with the slab held still, so by the reduced mass the stretch of a bond to one of its atoms is too low, by up to about half where that atom is much the lighter. Reactants and products are each at their lowest found, and apart, from runs that aren't among those timed here. Atoms count as bonded within 1.22 times the sum of their covalent radii plus 0.1 Å, and hollows of different stacking aren't told apart.", "search": "The learned potential PET-MAD began 18 scans and 40 guesses with the bonds half made, and refined the lowest, which it also tried at 24 other places. Another learned potential climbed from 32 copies of the lowest tops. DFT tried 1 of the lowest paths, and a lower one may exist. Moves between sites and conformers are taken to be faster than the step. One calculator jumped between all these structures, which is the likely cause of any warning on its trajectory's energy.", "known_errors": ["Against 15 barriers of small molecules on Ru, Rh, Ir and NiAl, derived from measurements (three are those of functionals that match molecular beams, one of them RPBE), the mean absolute error was 0.41 eV (46% of the mean size) in rev-vdW-DF2, 0.50 (55%) in r²SCAN+rVV10, 0.35 (39%) in optB88-vdW and 0.16 (18%) in RPBE. On average rev-vdW-DF2 put the 7 from the gas 0.56 eV (77%) too low, the 5 splittings on the surface 0.29 eV (31%) too low and the 3 recombinations 0.28 eV (22%) too high. In rev-vdW-DF2, 29 differences between them of over 0.2 eV (0.87 on average) were 58% off, and 86% had the right sign. So rev-vdW-DF2 missed our pass mark (0.2 eV and 25%, with differences under 50% off and 85% right in sign). RPBE met it. Trends between faces are barely tested. No measured case had a halogen, a precursor or a large ligand, or was on Mo or a silicide.", "A random 162 steps were searched again on PET-MAD alone, about three times as hard and from another seed. In rev-vdW-DF2 its top was over 0.1 eV lower (about 14% of a typical barrier) in 24, and that much higher in 11. Only 10 of the lower ones were converged saddles that lead to the products, and those were at most 0.5 eV lower.", "As a test of the program alone, VASP made r²SCAN+rVV10 single points on the same structures for 1099 steps of smaller fragments without spin. Its barriers differed from our DFT code's by a mean 0.004 eV (0.6% of their mean size), and by at most 0.03."], "outcome": "The top is a saddle that was converged on DFT's forces, with a negative curvature along its mode. DFT relaxations from its two sides gave the structures before and after it. Those could stop at 0.05 eV/Å, so either may be a shelf and no true minimum.", "top_above_the_reactants_eV": {"rev-vdW-DF2": 1.43, "r²SCAN+rVV10": 1.53, "optB88-vdW": 1.48, "RPBE": 1.41, "range": "0.12 eV, 8% of their mean size (0.10 eV without RPBE)"}, "reaction_energy_eV": {"rev-vdW-DF2": 1.19, "r²SCAN+rVV10": 1.27, "optB88-vdW": 1.19, "RPBE": 1.02, "range": "0.25 eV, 21% of their mean size (0.08 eV without RPBE)", "signs": "agree"}, "rates": {"about": "By transition-state theory, at kT/h over the highest in free energy of the top and the two sides, with no tunnelling, diffusion or count of equivalent paths. Where two fragments meet, a constant is per site, and is to be multiplied by both coverages. The adsorbate's atoms vibrate harmonically on a rigid slab, with imaginary modes and those under 50 cm⁻¹ raised to that, which understates the entropy of what is loosely bound.", "°C": [200, 300, 400], "forward": {"rev-vdW-DF2_zero_point_change_to_the_top_eV": -0.12, "rev-vdW-DF2_prefactor_over_the_top_at_300_°C_per_s": "7.3e+12", "log10_rate_constant_per_s": {"rev-vdW-DF2": [-1.2, 1.3, 3.1], "r²SCAN+rVV10": [-2.1, 0.5, 2.4], "optB88-vdW": [-1.6, 0.9, 2.7], "RPBE": [-0.9, 1.5, 3.2], "range": [1.2, 1.0, 0.8], "range_without_RPBE": [0.9, 0.8, 0.7]}}, "backward": {"rev-vdW-DF2_zero_point_change_to_the_top_eV": -0.14, "rev-vdW-DF2_prefactor_over_the_top_at_300_°C_per_s": "9.5e+11", "log10_rate_constant_per_s": {"rev-vdW-DF2": [10.9, 11.1, 11.2], "r²SCAN+rVV10": [10.7, 11.0, 11.1], "optB88-vdW": [10.4, 10.7, 10.9], "RPBE": [9.4, 9.8, 10.2], "range": [1.5, 1.3, 1.0], "range_without_RPBE": [0.5, 0.4, 0.3]}}}, "in_rev-vdW-DF2": {"apart": {"NH2*": "N to 2 Ta", "NH*": "N to 3 Ta", "NH3*": "N to 1 Ta", "N*": "N to 3 Ta"}, "along_the_path": {"before": {"eV_against_the_top_on_the_structures_mesh": -1.53, "parting_N4–H5_Å": 1.03, "forming_N1–H5_Å": 4.52, "bonded": "N to 2 Ta; N to 3 Ta"}, "top": {"eV_against_the_top_on_the_structures_mesh": 0.0, "parting_N4–H5_Å": 1.34, "forming_N1–H5_Å": 1.34, "bonded": "N to 1 Ta; N to 3 Ta"}, "after": {"eV_against_the_top_on_the_structures_mesh": -0.39, "parting_N4–H5_Å": 2.54, "forming_N1–H5_Å": 1.03, "bonded": "N to 1 Ta; N to 3 Ta"}}, "at_the_top": {"bonds_to_the_slab_Å": {"N1–Ta(s)": [2.16], "N4–Ta(s)": [2.07, 2.26, 2.32]}, "own_bonds_Å": {"N1–H2": 1.02, "N1–H3": 1.02, "N1–H5": 1.34, "N4–H5": 1.34}, "bader_charge_e": -1.46, "bader_charges_e": {"N1": -1.19, "H2": 0.36, "H3": 0.35, "N4": -1.46, "H5": 0.46}, "work_function_eV": {"clean": 4.28, "with_it": 4.02}, "d_band_centre_of_the_bonded_atoms_when_clean_eV": 0.9, "largest_move_of_a_slab_atom_Å": 0.21, "wavenumbers_cm-1": "1426i 192 229 247 373 461 540 674 733 759 1344 1446 1513 3363 3452", "structure_Å": "N1 0.00 0.00 1.51; H2 0.70 -0.16 2.24; H3 -0.93 -0.16 1.91; N4 0.16 2.39 0.40; H5 0.11 1.29 1.15; Ta(s) 0.46 -0.84 -0.43; Ta(s) 1.70 1.76 -1.21; Ta(s) -1.66 1.83 -0.81; Ta(s) 0.38 4.25 -0.47"}}, "run_times": ["a search for a fragment's poses with the learned potential PET-MAD (99 atoms): 135 s on 16 vCPUs (AMD EPYC).", "a search for a step's saddles with the learned potential PET-MAD (101 atoms): 594 s on 16 vCPUs (Intel Xeon).", "rev-vdW-DF2 search for a saddle and its ends in our DFT code, with the learned potential PET-MAD choosing the steps (101 atoms): 1,064 s on 16 vCPUs (AMD EPYC).", "rev-vdW-DF2 relaxation of a slab in our DFT code (96 atoms): 72 s on 16 vCPUs (AMD EPYC).", "rev-vdW-DF2 single point on a slab in our DFT code, with a search for lower electronic states, 3 runs (96 to 101 atoms): 51 to 1,028 s each on 16 vCPUs (AMD EPYC, Intel Xeon).", "r²SCAN+rVV10 single point on a slab in our DFT code, with a search for lower electronic states, 2 runs (96 to 101 atoms): 323 to 514 s each on 16 vCPUs (AMD EPYC, Intel Xeon).", "optB88-vdW single point on a slab in our DFT code, with a search for lower electronic states, 2 runs (96 to 101 atoms): 78 to 119 s each on 16 vCPUs (AMD EPYC).", "RPBE single point on a slab in our DFT code, with a search for lower electronic states, 2 runs (96 to 101 atoms): 153 to 240 s each on 16 vCPUs (Intel Xeon).", "searches for saddles and their ends with a learned potential, and not DFT (101 atoms): 20 s on one shared H100.", "rev-vdW-DF2 force constants of an adsorbate by finite differences in our DFT code (101 atoms): 1,307 s on 16 vCPUs (Intel Xeon)."]}